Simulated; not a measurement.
{"formula": "Ge4TeSe3", "space_group": "R3m", "property": "point defect", "of": {"defect": "Te on Ge's site", "site": ["Ge", "9b", 0.1599, 0.8401, 0.3338]}, "method": {"name": "r²SCAN+rVV10 supercell at one k-point, searched from several starting structures in PBEsol, corrected for its size, and set against HSE06's band edges", "program": "VASP 6.6.1, with our DFT code for the band edges and the permittivity, and pydefect 0.10.1 for the correction", "known_error": "This sort of defect wasn't checked systematically, but donors' levels deeper than 0.1 eV were 0.4 eV from measured ones on average, and anion vacancies' 0.6 eV; formation energies were 0.5 eV off for Schottky and Frenkel pairs, nearly all in halides, and a like calculation of neutral oxygen vacancies was 0.8 eV off."}, "notes": ["Only the nearest neighbours are listed, so longer bonds may be left out. An element's sites are numbered in the order in which the structure lists them.", "The remaining notes are on the crystal's structure and ground state.", "The ground state's two gaps alone don't show whether spin–orbit coupling has inverted the bands.", "With spin–orbit coupling a gap in r²SCAN+rVV10 is usually too narrow, unless the bands are inverted, so it needn't be nearer the real one than the gap without."], "caution": "Some of these results are doubtful; see the notes after them.", "structure": {"cell": {"a": 7.955, "c": 10.702}, "sites": [["Ge", "3a", 0, 0, 0], ["Ge", "9b", 0.1599, 0.8401, 0.3338], ["Te", "3a", 0, 0, 0.5296], ["Se", "9b", 0.1672, 0.8328, 0.8763]], "relaxed_in": "r²SCAN+rVV10", "starting_structure": "an ordered model of a disordered alloy, made by putting other elements into a structure from the Materials Project or the Crystallography Open Database and relaxing it with the learned potential PET-OMat"}, "values": {"stable_charges": null, "transition_levels": null, "formation_energy_with_fermi_level_at_valence_band_top_eV": null, "formation_energy_with_fermi_level_in_mid_gap_eV": null}, "ground_state": {"method": "r²SCAN+rVV10", "program": "our DFT code", "energy_above_hull_meV_per_atom": 65, "magnetic_order": "none"}, "notes_on_the_results": {"notes": ["Charges from +2 to −2 were calculated, in a supercell of 48 atoms whose images lie 9.9 Å apart. There, at one mean-value k-point, away from Γ, VASP relaxed 46 defect structures with PBEsol, and then, with r²SCAN+rVV10, the best at each charge that the defect held. A relaxation stops, often at its first step in the second functional, once it is predicted to gain under 4 meV more in the first or 8 meV in the second, and that gain is counted. One that runs out of steps may have up to 50 meV left. The size correction (after Kumagai and Oba) uses a static permittivity of 30 to 68 by axis, from our DFT code's perturbation theory with r²SCAN. That functional gives this crystal a direct gap of only 0.25 eV, so the permittivity is a rough one, from a coarse k-mesh that avoids the points of high symmetry. Each of two sites of Ge had its own search through the charges. The numbers here are for the site Ge2, on which the defect costs least in PBEsol at a charge of +2.", "The band edges are HSE06's, by our DFT code, 0.4 eV apart. Aligned by the mean electrostatic potential, HSE06's valence-band top lies 0.03 eV below r²SCAN+rVV10's, and its conduction-band bottom 0.11 eV above r²SCAN+rVV10's, whose gap is 0.22 eV with the supercell's settings. These values leave out spin–orbit coupling, which narrows the ground state's gap by 0.11 eV. Unless it is said below, a deep level stays put while those edges move, so its depth changes by that edge's shift.", "The defect's levels aren't settled, since at a charge of −1 and −2 the whole cell rearranged. Started from the same rearrangement, the perfect supercell gains nothing that matters in PBEsol, so the rearrangement is the defect's own, and reaches too far for this cell.", "The study goes on without counting those runs of the defect, so none of the numbers below is settled. That leaves no calculated state at a charge of −1, though one there may be stable. It may lie far lower, so any formation energy below may be far too high, and any charge beyond those that were calculated is a guess. As the Fermi level rises through the gap, the defect's charge goes from 0 to −1, then −2. (0/−1) isn't settled: at a charge of 0, a further hole may well be held like the one before it, but this method can't show by how much. (−1/−2) isn't settled: at a charge of −1, a state that holds its hole may be missing. It isn't known whether the defect can turn positive.", "At a charge of −2, it has 1 Se at 2.64 Å, 2 Ge at 2.75 to 3.02 Å and 1 Te at 3.12 Å, where Ge had 2 Se at 2.61 Å and 2 Te at 2.81 to 3.04 Å, and lies 1.6 Å off the site, and one Se atom has moved 1.0 Å away from the defect's site.", "Formation energy, not settled: 0.08 eV with the Fermi level in mid-gap (0.43 eV or less at the valence-band top and −0.28 eV at the conduction-band bottom), under the conditions of growth that favour the defect most, with chemical potentials, counted from the elements at 0 K, of −0.07 eV for Te and −0.07 eV for Ge, in equilibrium with solid GeTe from Alexandria and solid GeSe₂ from the Materials Project. Under the conditions that favour it least, it costs 0.13 eV more. Where the energy is below zero, the defect would form until it had moved the Fermi level. These energies put the crystal 65 meV per atom above its competing phases of other formulas, so it is taken as level with them, which narrows the chemical potentials' range or fixes them.", "At a charge of 0, −1 and −2 at least one starting structure didn't settle, or rearranged the whole cell, and is left out.", "The levels on the other site are only for information, and are from r²SCAN+rVV10's energies, counted from HSE06's valence-band top. On Ge1 it costs 0.88 eV more in mid-gap, and has no level in the gap, though that isn't settled. On Ge1 the levels aren't settled, since at a charge of −2 the whole cell rearranged. Started from the same rearrangement, the perfect supercell gains nothing that matters in PBEsol, so the rearrangement is the defect's own, and reaches too far for this cell. So a lower state on another site may have been missed.", "These further numbers aren't settled. Another state at a charge of −2 isn't counted, since the whole cell rearranged. If it is counted, then by r²SCAN+rVV10's own states, at +2, +1, 0 and −2, the charge is −2 throughout the gap. The formation energy in mid-gap is then −0.14 eV, under the conditions of growth that favour the defect most. With a calculated band mass of 0.56 free-electron masses, a hydrogen-like model would bind the hole at a charge of −1 by roughly 0.012 eV.", "The remaining notes are on the crystal's structure and ground state.", "In r²SCAN+rVV10, a gap as narrow as this crystal's is often half the real one, or less."]}, "run_times": {"this_property": ["Our DFT code, r²SCAN single point, 2 runs (8 atoms): 5 s (54 k-points) and 8 s (200 k-points) on 4 vCPUs (AMD EPYC).", "Our DFT code, r²SCAN single point with band energies, 5 runs (8 atoms): from 7 s (112 k-points, bands at 27 k-points) to 14 s (112 k-points, bands at 101 k-points) on 4 vCPUs (AMD EPYC), summing to 44 s.", "Our DFT code, HSE06 single point with band energies, 3 runs (8 atoms, 108 k-points, bands at 3 k-points): 64 to 75 s each on 16 vCPUs (AMD EPYC), summing to 3.5 min.", "Our DFT code, r²SCAN DFPT permittivity and Born charges with their ground state (8 atoms, 50 k-points): 2.8 min on 4 vCPUs (AMD EPYC).", "Our DFT code, r²SCAN DFPT Γ-point phonons with their ground state (8 atoms, 50 k-points): 23 s on 16 vCPUs (AMD EPYC).", "pydefect, finite-size charge corrections, 34 runs: 2 to 3 s each on 4 vCPUs, summing to 72 s.", "Its runs, timed or not, include those on the perfect crystal, and any on an element, but not those behind its hull of competing phases."]}}